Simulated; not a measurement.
{"formula": "Sc5Ge3", "space_group": "P6_3/mcm", "property": "electric field gradients and quadrupole couplings", "method": {"name": "r²SCAN", "program": "dft", "known_error": "In our tests on 74 crystals, 83 quadrupole couplings of various elements lay typically 10% from the measured ones, and within 25% four times in five, though small ones can be far off."}, "notes": ["The gradients are for atoms at rest. Vzz is the tensor's principal value of largest size. A coupling is the size of eQVzz/h, for the isotope's tabulated quadrupole moment Q (Stone, IAEA, INDC(NDS)-0833, 2021). A site's number counts its element's sites in the structure's order."], "caution": "Some of these results are doubtful; see the notes after them.", "values": {"sites": {"Sc1": {"Vzz_1e21_V_per_m2": -0.49, "asymmetry": 0.0, "Vzz_axis": "along c (towards a neighbouring Sc)", "isotope": "45Sc", "quadrupole_coupling_size_MHz": 2.62, "highest_NQR_line_MHz": 0.562}, "Sc2": {"Vzz_1e21_V_per_m2": -2.58, "asymmetry": 0.71, "Vzz_axis": "at right angles to c (towards a neighbouring Ge)", "isotope": "45Sc", "quadrupole_coupling_size_MHz": 13.7, "highest_NQR_line_MHz": 2.78}, "Ge": {"Vzz_1e21_V_per_m2": 8.13, "asymmetry": 0.05, "isotope": "73Ge", "quadrupole_coupling_size_MHz": 38.5, "highest_NQR_line_MHz": 6.42}}}, "structure": {"cell": {"a": 7.936, "c": 5.902}, "sites": [["Sc", "4d", "1/3", "2/3", 0], ["Sc", "6g", 0.2412, 0, 0.25], ["Ge", "6g", 0.6072, 0, 0.25]], "relaxed_in": "r²SCAN", "starting_structure": "a calculated one from the Materials Project"}, "ground_state": {"method": "r²SCAN", "program": "dft", "energy_above_hull_meV_per_atom": 0, "magnetic_order": "none"}, "notes_on_the_results": {"notes": ["At Ge, a coarser mesh of k-points may change the gradient by up to a quarter, or by 0.04 × 10²¹ V/m² where it is small."]}, "run_times": {"this_property": ["r²SCAN single point with electric field gradients, 2 runs (16 atoms): 12 s (441 k-points) and 17 s (704 k-points) on 16 vCPUs (AMD EPYC)."]}}